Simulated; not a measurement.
{"formula": "Zr2MnAl3", "space_group": "R-3m", "property": "magnetic ground state among collinear orders", "method": {"name": "r²SCAN", "program": "dft", "known_error": "On metals of V to Ni other than oxides and halides in our tests, it told rightly whether a magnet has a net moment or is an antiferromagnet in 82 of 96, made strong magnets' net moments 14% too large on average, and gave moments to 13 of 22 that have no magnetic order. Its competing phases and elements may have used any of our builds. Put on one zero, their energies agreed within 0.13 meV per atom in nine of ten, but about one magnetic run in fifty ended in another state."}, "notes": ["The moments are spins alone, and a site's is that within a sphere whose radius is about 0.4 of its atom's shortest bond.", "Plain r²SCAN's moments in the antiferromagnetic metals that we tested were about right where the measured ones are large, but 1 to 2 μB too high where those are about 2 μB or less. Plain r²SCAN also gives moments, small or large, to many metals that have no magnetic order."], "caution": "Some of these results are doubtful; see the notes after them.", "structure": {"cell": {"a": 5.316, "c": 12.876}, "sites": [["Zr", "6c", 0, 0, 0.3732], ["Mn", "3a", 0, 0, 0], ["Al", "9d", 0.5, 0, 0.5]], "relaxed_in": "r²SCAN", "starting_structure": "a calculated one from the Alexandria database"}, "values": {"magnetic_order": "antiferromagnetic", "kind_of_order_is_decided_in_this_method": false, "net_moment_μB_per_formula_unit": 0.0, "site_moments_μB": {"Zr": [0.34, -0.34, 0.12, -0.12], "Mn": [3.43, -3.43]}, "list_of_orders": [{"order": "parallel spins", "energy_meV_per_magnetic_atom": 0}, {"order": "the ground state's order (spins opposed in 1/6 of the Mn–Mn pairs at 5.27 Å and 1/3 at 5.32 Å)", "energy_meV_per_magnetic_atom": 0.3}, {"order": "spins opposed in 2/3 of the Mn–Mn pairs at 5.27 Å and 2/3 at 5.32 Å", "energy_meV_per_magnetic_atom": 6.5}, {"order": "spins opposed in 1/3 of the Mn–Mn pairs at 5.27 Å and 2/3 at 5.32 Å", "energy_meV_per_magnetic_atom": 26}, {"order": "spins opposed in all of the Mn–Mn pairs at 5.27 Å and none at 5.32 Å", "energy_meV_per_magnetic_atom": 159}]}, "ground_state": {"method": "r²SCAN", "program": "dft", "energy_above_hull_meV_per_atom": 9}, "notes_on_the_results": {"notes": ["By their coarse meshes of k-points, the list's energies can be several meV off.", "The crystal lies 9 meV per atom above another structure of this formula, one from OQMD in space group P6_3/mmc.", "The magnetic order is undecided, since the lowest states are too close to rank with confidence. One of them has a net moment of 2.5 μB per formula unit, and the values are for another. Spins are opposed in 1/6 of the Mn–Mn pairs at 5.28 Å and in 1/3 at 5.32 Å. The spins form (101) layers 4.3 Å apart, two up and two down.", "This is the lowest state found from six collinear starts. The list's distances and energies, per Mn, are from rougher runs with fewer k-points, on the structure relaxed from parallel spins. With the two compared states relaxed and with the full k-points, this state lies 3.2 meV per Mn below parallel spins.", "In its magnetic order, a distortion strains the crystal by up to 0.2% and shifts atoms by up to 0.02 Å, which is averaged out in the structure that is given."]}}